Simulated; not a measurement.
{"material": "amorphous SiO₂/largely crystalline HfO₂ with an oxide layer of 75% Ta and 25% Gd", "family": "dipole layers between amorphous silica and largely crystalline hafnia", "design": {"dopant": "Gd", "codopant": "Ta", "share": 75}, "added_cations_1e14_per_cm2": {"Gd": 1.81, "Ta": 5.44}, "method": "Learned potentials made this structure. NEP89 quenched the two films, and PET-MAD relaxed them, and then, with every mass set to 25 u, melted the middle of the stack at 5000 K, held it at 3200 K for 4.5 ps, cooled it to 1400 K in 9 ps and then to 100 K, and relaxed it. r²SCAN in VASP at 420 eV (PAW, Γ point, dipole correction) then relaxed it for up to 12 steps, towards 0.12 eV/Å. Atoms tagged 0 stayed where the potentials put them, and those tagged 2 moved as one body. A threshold shift is the vacuum step of a blank, which is the same stack with a layer of HfO₂, less this stack's. The learned potential is poor for open 4f shells, so it melted Y in place of Gd, and only the DFT relaxation tells the two apart. There Gd is trivalent, with its 4f electrons held in the core, so their levels are left out of the gap. Our DFT code has no PAW file of Eu, Gd or Yb with 4f in the core, so VASP calculated these cells. The undoped ones are our DFT code's.", "check_against_measurements": "This method missed its check: for six elements, differences between mean shifts were 0.32 V off, where 0.25 was allowed and predicting no change gives 0.44. That supports a large change's direction, and not its size. The other quantities are unchecked. Measured with Gd alone, in other stacks: about −0.35 V from a cap of unknown dose, though +0.11 V without the gate's silicon overlayer (Caraveo-Frescas et al., Applied Physics Letters, 2012).", "limits": "There is no silicon channel, gate metal or fixed charge, and the layer was put at the interface by hand. The potentials have no explicit long-range electrostatics. PET-MAD's energies favour large dipoles more than r²SCAN's do, so it probably exaggerates differences between layers. The slab's free faces can set its gap. The melt's height is fixed by an assumed volume for each oxide, which the added thickness mostly repeats.", "note": "This is one small glass. Its step scatters from glass to glass by 0.6 to 1.2 V, depending on the layer, so only the mean of many is a prediction. A state's shares are of its weight inside VASP's PAW spheres, and another division would give other shares.", "zero_of_the_shifts": "The blank only adds HfO₂ to HfO₂, which should shift nothing, yet its vacuum step lies 0.26 ± 0.05 V from that of the stack with no layer, for an unknown cause. So the zero of these shifts is unsure by about that much, and those from the blank were mostly more negative than the measured ones. This layer's mean shift is negative from the blank and positive from the stack with no layer, so the calculation doesn't show which way it moves a threshold.", "threshold_shift_of_all_cells_V": {"mean": -0.2, "standard_error": 0.069, "cells": 125, "mean_from_the_stack_with_no_layer": 0.067}, "r2SCAN": {"vacuum_step_hafnia_less_silica_eV": -1.95, "slab_gap_eV": 3.579, "highest_filled_state_shares": {"O": 0.89, "Si": 0.02, "Hf": 0.0, "Ta": 0.0, "Gd": 0.09}, "lowest_empty_state_shares": {"O": 0.14, "Si": 0.0, "Hf": 0.19, "Ta": 0.64, "Gd": 0.02}, "threshold_shift_V": 0.327, "largest_force_left_eV_per_angstrom": 0.082, "dopants": {"Gd": {"effective_coordination_number": 5.52, "oxygen_bond_angstrom": 2.297, "share_of_its_oxygens_on_Si": 0.33, "share_of_its_oxygens_on_Hf": 0.42}, "Ta": {"effective_coordination_number": 4.75, "oxygen_bond_angstrom": 1.926, "share_of_its_oxygens_on_Si": 0.26, "share_of_its_oxygens_on_Hf": 0.52}}, "Si_O_Si_bridges": 42, "oxygens_on_one_Si": 12, "O_O_bonds": 0}, "structure_from_the_learned_potentials": {"cell_angstrom": [10.5, 10.5, 30.0], "elements": "O Si O Si O O O Si Si Si Si O O O O O O O Si O O O O O O O O Si Si O O O Si Si Si Si O O O O O Si O Si Si O O Si O O O Si Si Si O O Si O O O O O O O O O O Si Si O O Si O O O O Hf O Hf O Hf O O O O O O O Hf O O O O Hf O Hf Hf Hf Hf Hf O O O O O O O O Hf Hf O O O O O O O O Hf Hf O O Hf O Hf O O Hf O Hf O Hf O O Hf O Hf O Hf Hf O Hf O O O Ta Gd O O Gd O Ta O O O O O O O Ta Ta O O O Ta Ta O O O O", "tags": "11100011011101111000110011011101001011001111000111100000000100000100000112211211111112122112122122112222121111211122211212222222211211212212112211111111111111111111111111", "positions_angstrom": [[8.569, 4.62, 12.406], [5.088, 2.042, 11.274], [6.237, 2.359, 10.145], [8.991, 2.382, 6.565], [5.299, 9.043, 7.465], [9.316, 6.219, 5.479], [5.764, 1.33, 18.073], [8.656, 0.604, 11.74], [4.609, 7.704, 8.047], [1.322, 7.24, 12.929], [6.176, 10.012, 12.905], [10.137, 0.049, 11.964], [9.418, 9.768, 7.827], [4.04, 6.11, 17.274], [6.897, 5.62, 9.812], [1.445, 8.684, 12.217], [4.297, 5.099, 9.901], [3.86, 3.095, 8.353], [1.38, 1.75, 6.924], [6.755, 5.609, 5.472], [2.632, 6.358, 12.63], [4.892, 7.576, 9.64], [10.026, 8.776, 5.478], [5.055, 3.831, 6.213], [8.275, 1.898, 12.616], [8.561, 1.089, 10.195], [8.08, 2.36, 7.919], [5.461, 6.171, 10.298], [9.932, 5.207, 11.697], [10.399, 6.62, 12.385], [10.437, 7.407, 7.677], [7.616, 9.918, 12.153], [5.292, 5.45, 6.146], [2.692, 6.386, 6.496], [2.719, 0.987, 9.628], [8.342, 5.941, 9.105], [5.468, 6.261, 11.9], [9.52, 5.489, 10.118], [0.071, 2.704, 6.838], [8.96, 0.892, 5.861], [1.977, 4.158, 9.902], [0.57, 6.762, 15.794], [0.528, 4.127, 12.083], [0.68, 9.604, 11.165], [9.948, 10.167, 6.329], [8.339, 5.241, 7.664], [8.464, 3.611, 5.646], [7.399, 1.606, 9.212], [1.803, 0.035, 10.513], [2.384, 3.664, 16.656], [4.873, 3.265, 12.353], [4.161, 2.634, 6.831], [5.199, 0.071, 7.98], [8.218, 5.172, 6.045], [0.951, 0.298, 6.326], [2.693, 2.35, 6.159], [10.4, 7.28, 6.046], [2.547, 5.174, 7.59], [3.906, 0.121, 8.958], [10.384, 8.735, 10.038], [8.208, 7.57, 8.946], [5.4, 6.366, 7.512], [3.919, 6.022, 5.462], [6.625, 0.3, 8.687], [1.715, 1.569, 8.488], [3.546, 1.936, 10.711], [4.995, 1.237, 6.853], [9.597, 8.398, 8.677], [3.162, 4.442, 8.917], [3.12, 7.67, 7.39], [1.366, 6.71, 5.645], [8.509, 3.314, 13.342], [9.569, 7.218, 16.077], [1.8, 9.724, 24.534], [1.801, 6.226, 24.538], [8.073, 2.841, 21.022], [4.355, 4.511, 20.466], [1.798, 2.724, 24.534], [3.584, 8.146, 16.854], [0.055, 6.272, 20.874], [9.279, 1.16, 20.418], [5.735, 4.513, 18.822], [10.248, 9.743, 20.784], [10.043, 0.462, 18.483], [5.174, 9.574, 20.714], [4.205, 4.476, 22.524], [4.925, 7.966, 18.684], [9.454, 4.482, 22.523], [2.95, 7.975, 24.109], [2.005, 9.439, 17.246], [7.414, 8.336, 19.602], [9.458, 7.974, 22.525], [1.604, 6.862, 17.094], [2.947, 0.975, 24.106], [6.725, 0.977, 22.721], [9.399, 4.29, 20.323], [0.364, 9.724, 23.004], [5.615, 6.226, 23.008], [4.012, 7.918, 20.505], [1.235, 6.434, 19.117], [9.451, 0.981, 22.522], [1.48, 4.476, 22.72], [9.491, 9.728, 24.472], [9.489, 2.729, 24.474], [8.213, 5.911, 19.849], [9.492, 6.226, 24.48], [2.046, 0.762, 19.353], [2.923, 6.019, 20.167], [7.965, 8.312, 15.744], [6.568, 6.54, 18.82], [6.729, 4.478, 22.718], [7.453, 9.87, 17.154], [0.217, 2.656, 20.74], [2.364, 3.162, 13.984], [4.201, 0.976, 22.524], [7.052, 6.226, 24.537], [4.242, 9.727, 24.482], [3.289, 3.563, 19.033], [9.187, 0.813, 16.588], [8.196, 0.977, 24.106], [1.205, 7.541, 14.539], [4.242, 6.224, 24.477], [8.201, 7.975, 24.108], [1.484, 7.976, 22.718], [2.947, 4.474, 24.108], [7.048, 2.728, 24.535], [6.732, 7.975, 22.72], [5.611, 2.727, 23.008], [7.05, 9.725, 24.535], [6.113, 9.833, 18.866], [9.733, 3.051, 14.359], [5.612, 9.725, 23.009], [8.758, 2.889, 18.753], [10.367, 7.987, 18.852], [0.362, 2.726, 23.005], [0.399, 4.657, 18.862], [8.199, 4.477, 24.108], [1.476, 0.975, 22.717], [6.794, 2.565, 19.369], [0.364, 6.227, 23.008], [5.423, 2.846, 20.856], [9.179, 7.857, 20.419], [4.207, 7.982, 22.527], [4.238, 2.726, 24.476], [5.471, 0.803, 12.226], [5.952, 0.69, 16.086], [1.246, 2.631, 18.49], [2.228, 8.418, 19.767], [4.034, 7.853, 15.023], [2.634, 4.27, 11.924], [4.846, 1.649, 14.911], [5.272, 3.488, 14.273], [7.521, 1.742, 16.064], [6.495, 10.054, 14.551], [7.063, 7.08, 17.085], [4.626, 5.222, 14.256], [9.322, 9.862, 15.395], [0.415, 2.023, 16.446], [7.44, 0.606, 19.833], [5.13, 7.083, 13.61], [1.144, 9.776, 18.851], [4.856, 9.78, 16.979], [5.185, 8.777, 12.682], [5.407, 6.3, 20.821], [4.009, 4.301, 17.358], [0.964, 3.389, 15.123], [0.555, 5.174, 15.415], [5.323, 3.659, 16.27], [6.799, 7.304, 14.343], [7.084, 3.593, 14.124]]}, "structure_after_r2SCAN": {"cell_angstrom": [10.5, 10.5, 30.0], "elements": "O Si O Si O O O Si Si Si Si O O O O O O O Si O O O O O O O O Si Si O O O Si Si Si Si O O O O O Si O Si Si O O Si O O O Si Si Si O O Si O O O O O O O O O O Si Si O O Si O O O O Hf O Hf O Hf O O O O O O O Hf O O O O Hf O Hf Hf Hf Hf Hf O O O O O O O O Hf Hf O O O O O O O O Hf Hf O O Hf O Hf O O Hf O Hf O Hf O O Hf O Hf O Hf Hf O Hf O O O Ta Gd O O Gd O Ta O O O O O O O Ta Ta O O O Ta Ta O O O O", "tags": "11100011011101111000110011011101001011001111000111100000000100000100000112211211111112122112122122112222121111211122211212222222211211212212112211111111111111111111111111", "positions_angstrom": [[8.57, 4.632, 12.354], [5.08, 2.066, 11.223], [6.229, 2.385, 10.101], [8.991, 2.382, 6.565], [5.299, 9.043, 7.465], [9.316, 6.219, 5.479], [5.447, 1.389, 17.954], [8.575, 0.609, 11.733], [4.609, 7.704, 8.047], [1.282, 7.33, 12.928], [6.076, 9.994, 12.827], [10.074, 0.103, 11.984], [9.418, 9.768, 7.827], [3.791, 6.204, 17.075], [6.907, 5.627, 9.834], [1.398, 8.771, 12.234], [4.316, 5.081, 9.876], [3.86, 3.095, 8.353], [1.38, 1.75, 6.924], [6.755, 5.609, 5.472], [2.665, 6.519, 12.678], [4.886, 7.566, 9.64], [10.026, 8.776, 5.478], [5.055, 3.831, 6.213], [8.088, 1.921, 12.546], [8.542, 1.078, 10.184], [8.08, 2.36, 7.919], [5.459, 6.161, 10.29], [9.949, 5.206, 11.667], [10.44, 6.634, 12.301], [10.437, 7.407, 7.677], [7.554, 9.9, 12.141], [5.292, 5.45, 6.146], [2.692, 6.386, 6.496], [2.717, 0.998, 9.625], [8.342, 5.941, 9.105], [5.375, 6.221, 11.892], [9.539, 5.474, 10.09], [0.071, 2.704, 6.838], [8.96, 0.892, 5.861], [1.976, 4.21, 9.924], [0.306, 6.742, 15.684], [0.547, 4.15, 12.132], [0.632, 9.677, 11.168], [9.948, 10.167, 6.329], [8.339, 5.241, 7.664], [8.464, 3.611, 5.646], [7.394, 1.611, 9.194], [1.772, 0.091, 10.528], [2.152, 3.711, 16.539], [4.907, 3.278, 12.316], [4.161, 2.634, 6.831], [5.199, 0.071, 7.98], [8.218, 5.172, 6.045], [0.951, 0.298, 6.326], [2.693, 2.35, 6.159], [10.4, 7.28, 6.046], [2.547, 5.174, 7.59], [3.906, 0.121, 8.958], [10.37, 8.774, 10.042], [8.208, 7.57, 8.946], [5.4, 6.366, 7.512], [3.919, 6.022, 5.462], [6.625, 0.3, 8.687], [1.715, 1.569, 8.488], [3.536, 1.98, 10.679], [4.995, 1.237, 6.853], [9.597, 8.398, 8.677], [3.162, 4.442, 8.917], [3.12, 7.67, 7.39], [1.366, 6.71, 5.645], [8.384, 3.33, 13.276], [9.278, 7.163, 15.871], [1.343, 9.829, 24.422], [1.344, 6.331, 24.426], [7.677, 2.933, 20.916], [3.984, 4.617, 20.365], [1.341, 2.829, 24.423], [3.291, 8.22, 16.737], [-0.336, 6.384, 20.781], [8.889, 1.257, 20.323], [5.381, 4.634, 18.748], [9.841, 9.843, 20.697], [9.714, 0.6, 18.412], [4.784, 9.664, 20.602], [3.748, 4.582, 22.413], [4.557, 8.037, 18.592], [8.998, 4.587, 22.412], [2.494, 8.08, 23.998], [1.706, 9.48, 17.216], [7.031, 8.43, 19.542], [9.001, 8.079, 22.413], [1.254, 6.865, 17.047], [2.49, 1.08, 23.995], [6.269, 1.082, 22.609], [9.0, 4.386, 20.209], [-0.092, 9.829, 22.893], [5.159, 6.331, 22.897], [3.63, 8.014, 20.398], [0.85, 6.528, 19.038], [8.994, 1.086, 22.41], [1.023, 4.582, 22.608], [9.034, 9.833, 24.361], [9.032, 2.834, 24.363], [7.837, 6.023, 19.787], [9.036, 6.331, 24.368], [1.711, 0.832, 19.324], [2.577, 6.122, 19.994], [7.696, 8.332, 15.683], [6.211, 6.636, 18.761], [6.273, 4.582, 22.607], [7.164, 9.925, 17.088], [-0.199, 2.756, 20.658], [2.3, 3.113, 13.919], [3.744, 1.081, 22.413], [6.595, 6.331, 24.426], [3.785, 9.832, 24.37], [2.979, 3.674, 18.912], [8.979, 0.864, 16.472], [7.74, 1.082, 23.994], [1.04, 7.59, 14.525], [3.785, 6.329, 24.366], [7.744, 8.08, 23.997], [1.028, 8.081, 22.607], [2.49, 4.579, 23.997], [6.592, 2.833, 24.424], [6.275, 8.08, 22.609], [5.155, 2.832, 22.896], [6.594, 9.83, 24.423], [5.775, 9.907, 18.779], [9.59, 2.958, 14.271], [5.156, 9.83, 22.898], [8.331, 3.049, 18.658], [9.985, 8.089, 18.751], [-0.095, 2.832, 22.894], [0.03, 4.748, 18.806], [7.742, 4.582, 23.996], [1.019, 1.08, 22.606], [6.416, 2.651, 19.276], [-0.093, 6.332, 22.897], [5.035, 2.959, 20.756], [8.802, 7.953, 20.317], [3.75, 8.087, 22.416], [3.782, 2.831, 24.365], [5.408, 0.782, 12.124], [5.747, 0.703, 16.011], [0.956, 2.724, 18.403], [1.811, 8.5, 19.775], [3.766, 7.958, 14.922], [2.69, 4.346, 11.94], [4.712, 1.688, 14.783], [5.202, 3.52, 14.245], [7.312, 1.768, 15.971], [6.323, 10.049, 14.48], [6.816, 7.177, 17.075], [4.432, 5.206, 14.214], [9.094, 9.852, 15.374], [0.212, 2.047, 16.354], [7.064, 0.708, 19.742], [4.841, 7.114, 13.529], [0.798, 9.853, 18.793], [4.575, 9.813, 16.878], [5.067, 8.776, 12.573], [5.014, 6.405, 20.741], [3.77, 4.391, 17.238], [0.835, 3.376, 14.974], [0.39, 5.178, 15.216], [5.146, 3.68, 16.249], [6.488, 7.323, 14.364], [7.023, 3.705, 14.113]]}, "run_times": ["melt and quench of 2 cells with the learned potential PET-MAD, 64 runs (170 atoms): 2,797 to 6,468 s each on 4 vCPUs (AMD EPYC, Intel Xeon).", "r²SCAN relaxation in VASP, 127 runs (170 atoms): 1,144 to 11,300 s each on 16 vCPUs (AMD EPYC, Intel Xeon).", "HSE06 single point in VASP, 4 runs (170 atoms): 1,618 to 2,633 s each on 16 vCPUs (AMD EPYC)."]}